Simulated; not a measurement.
{"formula": "HfZr2NbN4", "space_group": "P2/m", "property": "orbital make-up of the electronic states", "method": {"name": "r²SCAN, with Löwdin's projections of the states", "program": "our DFT code", "known_error": "In our tests on 61 crystals, our DFT code and VASP agreed within 0.05 eV on a centre and 1 point on a share nine times in ten, but another choice of orbitals often changes a share by 10 to 60% of itself, and typically moves a centre by 0.1 eV, or by 0.3 for an early metal's d and 0.7 for a metal's p."}, "notes": ["Our DFT code projects the states on free atoms' orbitals, made orthogonal by Löwdin's method, and our own script averages over energy, so counts and shares are approximate.", "A shell's centre is the mean energy of the middle 80% of its filled states, over all its element's atoms, and its marks are the means around their 10% and 90% points. Its count includes its share of the bonds, so a formally empty shell has one too.", "What a shell has below the lowest energy that is counted, as in the 2s bands of N, O and F, is left out, so its count can be short.", "Energies are from the Fermi level, and states are counted down to −12 eV. A shell may have gaps between its marks, so its centre is a mean and needn't be a level. Weight in a distant band can pull a mark far out, and the centre too.", "Densities of states are of both spins, and are converged to about 5%, except beside narrow peaks and in dips. Those at the Fermi level are averaged over about 0.1 eV, so beside a steep edge they take in its tail.", "The rest of the states lies in shells that aren't named, such as most elements' outer s, or in no orbital, as between the atoms. Most metals' empty p shells aren't projected on, so their neighbours' counts and shares take in part of that weight.", "These states are calculated without spin–orbit coupling, which would split Hf 5d."], "values": {"filled_shells": {"Hf 5d": {"electrons_per_atom": 2.3, "centre_eV": -4.96, "lower_mark_eV": -7.3, "upper_mark_eV": -0.8}, "Zr 4d": {"electrons_per_atom": 2.4, "centre_eV": -4.5, "lower_mark_eV": -7.1, "upper_mark_eV": -0.6}, "Nb 4d": {"electrons_per_atom": 3.6, "centre_eV": -3.73, "lower_mark_eV": -6.9, "upper_mark_eV": -0.4}, "N 2p": {"electrons_per_atom": 4.1, "centre_eV": -5.67, "lower_mark_eV": -7.2, "upper_mark_eV": -3.6}}, "states_at_the_fermi_level_per_eV_per_atom": 0.37, "mean_states_per_eV_per_atom_in_ranges_from_the_fermi_level": {"−1.5 to 0 eV": 0.28, "−0.3 to 0 eV": 0.36, "0 to 0.3 eV": 0.37, "0 to 1.5 eV": 0.4}, "shares_at_the_fermi_level_percent": {"Nb 4d": 37, "Zr 4d": 31, "N 2p": 17, "Hf 5d": 11, "the rest": 4}, "states_at_the_fermi_level_per_eV_per_atom_of_its_element": {"Hf 5d": 0.33, "Zr 4d": 0.45, "Nb 4d": 1.1, "N 2p": 0.13}}, "structure": {"cell": {"a": 5.534, "b": 3.202, "c": 5.556, "beta": 109.48}, "sites": [["Hf", "1a", 0, 0, 0], ["Zr", "1e", 0.5, 0.5, 0], ["Zr", "1g", 0.5, 0, 0.5], ["Nb", "1f", 0, 0.5, 0.5], ["N", "2m", 0.2467, 0, 0.7536], ["N", "2n", 0.2441, 0.5, 0.242]], "relaxed_in": "r²SCAN", "starting_structure": "a calculated one from the Alexandria database"}, "ground_state": {"method": "r²SCAN", "program": "our DFT code", "energy_above_hull_meV_per_atom": 79, "magnetic_order": "none"}, "notes_on_the_results": {"notes": ["Within 1.5 eV of the Fermi level the density of states, per eV and atom and averaged over about 0.1 eV, is highest (0.53) at the upper end of that range. Within 1.5 eV of the Fermi level it is lowest (0.21) at the lower end of that range."]}, "run_times": {"this_property": ["Our DFT code, r²SCAN single point with density of states (8 atoms, 539 k-points, 3,380-point k-mesh for the density of states): 26 s on 16 vCPUs (AMD EPYC)."]}}